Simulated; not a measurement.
{"formula": "MgZrTi", "space_group": "Cmcm", "property": "plasma frequency and Fermi velocity", "method": {"name": "r²SCAN", "program": "The DFT code and BoltzTraP2 26.3.1", "known_error": "In our tests on 28 metals, its plasma frequencies missed the measured ones by 13% in the median and were mostly too high, most of all in the magnets Fe and FeSn, at 1.7 and 2.6 times the measured."}, "notes": ["BoltzTraP2 interpolated the bands from 4807 irreducible k-points. The sums over the Fermi surface are at 300 K, without spin–orbit coupling. The plasma frequency is Drude's, unscreened. All electrons are taken to have one mean free path λ, which isn't calculated. Correlations that make electrons heavier are left out.", "These are the figures of the magnetic order that is given, and can change much with that order."], "caution": "The crystal's structure or ground state is in some doubt; see the notes after the results.", "structure": {"cell": {"a": 4.137, "b": 14.465, "c": 4.25}, "sites": [["Mg", "4c", 0, 0.2492, 0.25], ["Zr", "4c", 0, 0.9241, 0.25], ["Ti", "4c", 0, 0.5715, 0.25]], "relaxed_in": "r²SCAN", "starting_structure": "a calculated one from the Alexandria database"}, "values": {"plasma_frequency_eV": 2.55, "rms_fermi_velocity_1e5_m_per_s": 2.81, "resistivity_times_mean_free_path_1e-16_ohm_m2": 24.7, "lowest_plasma_frequency_eV": 1.76, "highest_plasma_frequency_eV": 3.0, "resistivity_times_mean_free_path_along_best_axis_1e-16_ohm_m2": 16.7, "resistivity_times_mean_free_path_along_worst_axis_1e-16_ohm_m2": 59.4}, "ground_state": {"method": "r²SCAN", "program": "dft", "energy_above_hull_meV_per_atom": 53, "magnetic_order": "antiferromagnetic"}, "notes_on_the_results": {"notes": ["The plasma frequency is 3.00 eV along c, 2.72 along a and 1.76 along b, with a root mean square of 2.55. On their own k-mesh, these sums have 0.66 states per eV and atom at the Fermi level.", "The resistivity times λ is 16.7 × 10⁻¹⁶ Ω m² along c, 22.2 along a and 59.4 along b, with a harmonic mean of 24.7.", "The remaining notes are on the crystal's structure and ground state.", "Only some starts reach its moments, and DFT often gives such a metal moments that the real one lacks, so this one's may not be real."]}, "run_times": {"this_property": ["r²SCAN single point with band energies, 16 runs (12 atoms, 336 k-points, spin-polarised): from 25 s (bands at 320 k-points) to 1.8 min (bands at 801 k-points) on 16 vCPUs, summing to 17 min.", "BoltzTraP2, band interpolation and Boltzmann transport, 4 runs (12 atoms, 18 bands): from 4 s (88 irreducible k-points) to 14 s (1,700 irreducible k-points) on 4 vCPUs (Intel Xeon), summing to 27 s.", "BoltzTraP2, band interpolation and Boltzmann transport (12 atoms, 18 bands, 4,807 irreducible k-points): 92 s on 32 vCPUs (AMD EPYC).", "Together these used 5.4 vCPU-hours."]}}